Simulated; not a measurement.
{"formula": "Pd6Sn2S", "space_group": "P-62m", "property": "electric field gradients and quadrupole couplings", "method": {"name": "r²SCAN", "program": "dft", "known_error": "In our tests on 74 crystals, 83 quadrupole couplings of various elements lay typically 10% from the measured ones, and within 25% four times in five, though small ones can be far off."}, "notes": ["The gradients are for atoms at rest. Vzz is the tensor's principal value of largest size. A coupling is the size of eQVzz/h, for the isotope's tabulated quadrupole moment Q (Stone, IAEA, INDC(NDS)-0833, 2021). A site's number counts its element's sites in the structure's order.", "Spin–orbit coupling is left out, which can move the gradients at and beside Sn. In our tests it moved some heavy elements' by next to nothing, and Bi's in Bi₂Se₃ by over half."], "caution": "Some of these results are doubtful; see the notes after them.", "values": {"sites": {"Pd1": {"Vzz_1e21_V_per_m2": null}, "Pd2": {"Vzz_1e21_V_per_m2": null}, "Sn": {"Vzz_1e21_V_per_m2": 15.3, "asymmetry": 0.0}, "S": {"Vzz_1e21_V_per_m2": -2.79, "asymmetry": 0.0, "Vzz_axis": "along c", "isotope": "33S", "quadrupole_coupling_size_MHz": 4.68, "highest_NQR_line_MHz": 2.34}}}, "structure": {"cell": {"a": 7.203, "c": 3.256}, "sites": [["Pd", "3f", 0.2676, 0, 0], ["Pd", "3g", 0.6159, 0, 0.5], ["Sn", "2c", "1/3", "2/3", 0], ["S", "1b", 0, 0, 0.5]], "relaxed_in": "r²SCAN", "starting_structure": "a calculated one from the Alexandria database"}, "ground_state": {"method": "r²SCAN", "program": "dft", "energy_above_hull_meV_per_atom": 96, "magnetic_order": "none"}, "notes_on_the_results": {"notes": ["In 10²¹ V/m², Vzz comes out as −2.18 (asymmetry 0.37) at Pd1 and +4.27 (asymmetry 0.05) at Pd2. That isn't given as a value, since it's what is left of large parts that cancel, on which our codes have disagreed.", "At S, a coarser mesh of k-points changes the gradient by 7%.", "By Löwdin's projections, S's p orbital along the axis of Vzz holds 1.48 electrons, and the two across it 1.48 each on average. These counts move charge from anions to cations, so they compare only between sites with like neighbours, and to about 0.03 electron. In our tests an imbalance of under 0.2 electron followed the gradient poorly.", "At Sn, a coarser mesh of k-points may change the gradient by up to a quarter, or by 0.04 × 10²¹ V/m² where it is small."]}, "run_times": {"this_property": ["r²SCAN single point with electric field gradients (9 atoms, 3,600 k-points): 56 s on 16 vCPUs (Intel Xeon).", "r²SCAN single point with electric field gradients (9 atoms, 1,620 k-points): 59 s on 4 vCPUs (Intel Xeon).", "r²SCAN single point (9 atoms, 735 k-points): 47 s on 4 vCPUs (Intel Xeon).", "Together these used 22 vCPU-minutes."]}}